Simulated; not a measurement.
{"formula": "Ca3Mg7Ag2", "space_group": "R-3m", "property": "relaxed structure and formation energy", "method": {"name": "r²SCAN", "program": "dft", "known_error": "On alloys and other crystals with few anions or none in our tests, it missed measured formation enthalpies by 0.05 eV per atom and volumes by 1.5% on average. Its competing phases and elements may have used any of our builds. Put on one zero, their energies agreed within 0.13 meV per atom in nine of ten, but about one magnetic run in fifty ended in another state."}, "notes": ["A learned potential took the relaxation's first steps, and DFT finished it. No distortion of lower symmetry was looked for, except any that an order of spins or orbitals brings, so the crystal may be unstable against one.", "The hull is built from a list of measured and predicted phases of these elements, in the same method. Most of those were relaxed by a learned potential and then loosely by DFT, which in a few left the potential's cell as it was.", "In our tests the cohesive energies of 22 transition metals missed by 0.4 eV per atom on average, and a compound carries its elements' errors in proportion.", "The states at the Fermi level are averaged over about 0.1 eV.", "A label such as Ca1 counts that element's sites, in the structure's order.", "The formation energy is relative to fcc Ca, hcp Mg and fcc Ag.", "Our list of phases has no other structure of this formula, so none was compared."], "structure": {"cell": {"a": 6.103, "c": 28.634}, "sites": [["Ca", "3a", 0, 0, 0], ["Ca", "6c", 0, 0, 0.1441], ["Mg", "3b", 0, 0, 0.5], ["Mg", "18h", 0.166, 0.834, 0.2563], ["Ag", "6c", 0, 0, 0.3334]], "relaxed_in": "r²SCAN", "before_relaxation": {"source": "a calculated one from the Alexandria database", "space_group": "R-3m", "cell": {"a": 6.103, "c": 28.835}, "sites": [["Ca", "3a", 0, 0, 0], ["Ca", "6c", 0, 0, 0.1441], ["Mg", "3b", 0, 0, 0.5], ["Mg", "18h", 0.1657, 0.8343, 0.2554], ["Ag", "6c", 0, 0, 0.3336]]}}, "values": {"formation_energy_eV_per_atom": -0.143, "energy_above_hull_meV_per_atom": 34, "cohesive_energy_eV_per_atom": 2.14, "band_gap_eV": 0.0, "states_at_fermi_level_per_eV_per_atom": 0.55, "unenhanced_sommerfeld_coefficient_mJ_per_K2_per_mol_of_atoms": 1.29, "density_g_per_cm3": 2.73, "volume_Å3_per_atom": 25.66, "magnetic_order": "none", "dimensions_of_bonding": 3, "is_polar": false, "nearest_neighbours_Å": {"Mg–Ag": 2.82, "Mg–Mg": 3.04, "Ca–Ag": 3.52, "Ca–Mg": 3.58}, "neighbours": {"Ca1": "6 Ag at 3.52 Å, 12 Mg at 3.77 Å and 2 Ca at 4.13 Å", "Ca2": "12 Mg (3 at 3.58, 6 at 3.60 and 3 at 3.66 Å) and 4 Ca (3 at 3.75 and 1 at 4.13 Å)", "Mg1": "6 Mg at 3.12 Å and 6 Ca at 3.58 Å [icosahedron]", "Mg2": "2 Ag at 2.82 and 2.83 Å, 5 Mg (2 at 3.04, 2 at 3.06 and 1 at 3.12 Å) and 5 Ca (2 at 3.60, 1 at 3.66 and 2 at 3.77 Å) [icosahedron]", "Ag": "6 Mg (3 at 2.82 and 3 at 2.83 Å), 3 Ca at 3.52 Å and 3 Ag at 3.52 Å"}, "lowest_mixture_of_other_formulas": [{"formula": "CaMg2Ag", "space_group": "Cmcm", "share_of_atoms": 0.577, "formation_energy_eV_per_atom": -0.213, "structure_is_from": "OQMD"}, {"formula": "CaMg2", "space_group": "P6_3/mmc", "share_of_atoms": 0.317, "formation_energy_eV_per_atom": -0.131, "structure_is_from": "the Materials Project"}, {"formula": "Mg26Ag7", "space_group": "Fm-3", "share_of_atoms": 0.106, "formation_energy_eV_per_atom": -0.117, "structure_is_from": "the Materials Project"}], "energy_above_that_mixture_meV_per_atom": 34}, "notes_on_the_results": {"notes": ["No lower state came from starting with parallel or opposed spins."]}, "run_times": {"relaxation_and_ground_state": ["The learned potential PET-MAD, first guess at the structure, which DFT may not use (12 atoms): 13 s on 4 vCPUs (AMD EPYC).", "r²SCAN single point, 8 runs (12 atoms): from 7 s (128 k-points, light settings) to 25 s (108 k-points, spin-polarised, light settings) on 4 vCPUs (AMD EPYC), summing to 2.0 min.", "r²SCAN single point, 3 runs (24 atoms, 64 k-points, spin-polarised, light settings): 12 to 17 s each on 16 vCPUs (AMD EPYC), summing to 43 s.", "r²SCAN relaxation, 2 runs (12 atoms, 4 steps): 11 s (196 k-points) and 12 s (320 k-points) on 16 vCPUs (AMD EPYC).", "r²SCAN single point with band energies (12 atoms, 196 k-points, bands at 98 k-points): 12 s on 16 vCPUs (AMD EPYC).", "Together these used 30 vCPU-minutes."]}}